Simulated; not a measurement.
{"material": "amorphous Si₂N₂O", "defect": "Sn in place of Si", "method": "These results are calculated by density functional theory, in the hybrid HSE06 unless a key names another functional. The film is modelled by 6 periodic cells, with no surface, which were chosen from 32 for a low energy, a wide gap and few dangling bonds. First the learned potential PET-MAD-S 1.6 quenched 1 from the melt at about 60 K/ps, with springs to keep hot anions from pairing; learned NEP potentials quenched 5 from the melt at about 4 K/ps and a chosen density, with springs against gas molecules, and the learned PET-MAD-S 1.6 annealed those. r²SCAN then aged each by keeping whichever of over 100 local disturbances lowered it, and r²SCAN+rVV10 relaxed it to zero stress. Plain r²SCAN then relaxed its atoms once more. Each site is a random Si atom of a cell. The film only relaxes about the defect, and isn't melted or annealed with it, so an impurity that was there during growth may be bonded otherwise. Our plane-wave PAW DFT code relaxed each charge at fixed volume and spin, first in r²SCAN (500 eV) from distorted starts and from the neighbouring charges' structures, and then in HSE06 (450 eV) from the best of those, at the k-point (¼, ¼, ¼), with Γ too for the band edges. Spin–orbit coupling and zero-point motion are left out. Charged cells have Kumagai and Oba's correction, and vertical levels that of Gake et al., both in our own code, with the film's dielectric constants from perturbation theory in r²SCAN, at Γ in one to three of its cells.", "known_error": "In our tests, mostly on vacancies, H and main-group guests in oxides and nitrides, a site's thermodynamic level in HSE06 moved by 0.05 eV in VASP at the same structures (root mean square), by 0.2 in a cell four times as large, and by 0.2 with 60% more starts, which moved a mean of six sites by 0.1. Most hardly moved, and a few by 1 eV or more. Those starts moved HSE06's vertical levels by 0.4 eV, and formation energies in both HSE06 and r²SCAN by 0.2, apart from two sites in Si₃N₄. Where we compared them, HSE06's gaps of such cells lay from about 1.5 eV under measured ones (SiO₂ and AlN) to about 1 over (Nb₂O₅), so whether a level near an edge is in a real film's gap isn't settled.", "check_against_measurements": "We found no measured level of an identified defect in an amorphous nitride. In HSE06, eleven vertical levels in amorphous oxides were 0.9 eV from measured absorption, photoemission and detrapping energies (root mean square), which misses our bar of 0.6, though an absorption also has the attraction that these leave out. The error in a change was 1.2 eV, against 2.1 for predicting none. HSE06's thermodynamic levels in two silicate glasses failed against redox potentials in melts: under 80% of pairs were in order, and changes were worse than predicting none. A melt compensates each charge and these cells don't, and the errors follow the defect's charge, by about 1 eV for each unit.", "definitions": "A level is the Fermi level at which two relaxed charges are equal in energy, whatever barrier lies between them. A vertical level keeps the atoms of its first charge, and has no attraction between electron and hole. Each method's edges are its own highest filled and lowest empty levels of the same cell with nothing added. They can be tail states, and they and the film's own traps can lie on the miscoordinated atoms that a fast quench leaves. U is the level at which a charge gains an electron less that at which it loses one. It is given only at sites where every carrier is on or beside the defect, and the spin on the Sn changes in both steps with no bond between anions made or broken, so its mean needn't be the difference of the mean levels. A carrier counts as spread if under about half of it lies in a sphere of 15 atoms' volume. So small a cell can't hold a shallow, hydrogen-like state. A state with no unpaired electron is spin-restricted. Each method has its own state of each charge, which is the lowest that it found, except that one with a spread carrier has to be 0.7 eV lower to count, and one with a carrier trapped elsewhere 0.5 eV. Charges that weren't tried can be lower, as the film itself can trap further carriers. A bond is any contact within 0.45 Å of the covalent radii's sum that no third atom bridges at over 80°. Formation energies have the Fermi level at the method's own valence edge, and exchange atoms with grey Sn and Si. They leave out what the glass itself gained, where undoing the defect shows a gain. If the Sn held all the change, its formal valence would be the charge plus 4. An atom's spin or share is that in its Voronoi cell.", "charges_tried": ["+1", "0", "−1", "−2"], "site": "6 of 6", "place_angstrom": [10.1, 10.91, 3.35], "bonds_of_the_Si_that_was_there_in_r2scan": "O at 1.63, N at 1.73, N at 1.79, N at 1.85 Å", "the_host_cells_atoms_by_number_of_bonds_in_r2scan": {"N": {"3": 44}, "O": {"2": 20, "3": 2}, "Si": {"4": 42, "5": 2}}, "structure_before_relaxing_made_from_the_r2scan_host": {"lattice_angstrom": [[10.602, 0.083, -0.054], [0.084, 11.062, -0.032], [-0.054, -0.032, 10.816]], "positions_angstrom": {"N1": [1.18, 4.73, 6.43], "N2": [1.58, 5.72, 3.87], "N3": [7.95, 3.45, 2.6], "N4": [6.39, 2.63, 0.89], "N5": [0.71, 10.54, 4.69], "N6": [7.68, 6.04, 6.36], "N7": [5.09, 1.87, 3.32], "N8": [0.5, 0.35, 10.41], "N9": [1.75, 10.67, 7.6], "N10": [3.73, 3.99, 5.15], "N11": [10.57, 3.55, 3.62], "N12": [10.17, 7.51, 6.52], "N13": [0.47, 1.92, 6.33], "N14": [1.13, 6.64, 10.46], "N15": [5.77, 1.3, 9.47], "N16": [9.42, 2.08, 1.14], "N17": [5.32, 9.5, 9.59], "N18": [10.58, 5.58, 1.64], "N19": [3.13, 9.51, 5.32], "N20": [6.38, 7.42, 2.72], "N21": [7.07, 0.59, 7.64], "N22": [2.62, 10.17, 10.61], "N23": [6.09, 7.38, 8.45], "N24": [8.04, 8.15, 4.47], "N25": [5.72, 9.97, 3.44], "N26": [0.22, 8.9, 9.09], "N27": [7.38, 8.5, 0.16], "N28": [8.34, 10.9, 10.56], "N29": [8.08, 9.09, 7.98], "N30": [3.73, 8.57, 7.42], "N31": [8.54, 4.3, 10.58], "N32": [3.04, 10.73, 2.77], "N33": [9.77, 10.49, 6.89], "N34": [2.86, 6.34, 1.61], "N35": [1.71, 4.02, 0.22], "N36": [4.87, 0.29, 1.04], "N37": [4.46, 8.61, 1.33], "N38": [9.27, 6.07, 4.09], "N39": [8.59, 10.11, 2.65], "N40": [3.58, 7.42, 9.87], "N41": [3.68, 2.65, 10.72], "N42": [8.71, 1.93, 9.42], "N43": [9.44, 1.37, 3.97], "N44": [8.12, 6.32, 1.61], "O45": [0.46, 10.69, 2.09], "O46": [4.87, 2.58, 7.28], "O47": [5.35, 7.4, 5.78], "O48": [2.03, 2.79, 8.4], "O49": [5.41, 4.29, 3.02], "O50": [7.57, 10.56, 5.29], "O51": [3.0, 5.02, 9.05], "O52": [4.33, 0.14, 7.2], "O53": [5.16, 5.25, 7.16], "O54": [7.67, 3.92, 7.96], "O55": [6.46, 3.69, 5.6], "O56": [5.51, 6.3, 0.45], "O57": [1.63, 7.01, 8.02], "O58": [2.65, 6.65, 5.86], "O59": [9.03, 3.58, 5.77], "O60": [1.61, 8.43, 3.27], "O61": [1.81, 1.58, 1.53], "O62": [2.93, 3.52, 2.62], "O63": [3.9, 7.56, 3.81], "O64": [10.26, 3.92, 8.35], "O65": [10.0, 8.79, 0.72], "O66": [9.3, 6.73, 10.06], "Si67": [0.99, 6.46, 6.71], "Si68": [0.83, 3.27, 7.41], "Si69": [1.46, 5.56, 0.87], "Si70": [4.6, 0.22, 2.77], "Si71": [0.49, 0.11, 6.39], "Si72": [4.19, 3.35, 3.59], "Si73": [10.58, 5.25, 3.33], "Si74": [7.97, 6.9, 3.22], "Si75": [5.02, 3.87, 6.34], "Si76": [5.09, 8.48, 2.91], "Si77": [1.33, 10.3, 9.33], "Si78": [4.08, 7.1, 0.64], "Si79": [2.56, 2.9, 1.18], "Si80": [10.09, 2.6, 5.0], "Si81": [8.82, 3.58, 9.04], "Si82": [7.42, 0.81, 9.34], "Si83": [8.55, 9.61, 0.88], "Si84": [2.66, 3.58, 9.68], "Si85": [7.76, 4.31, 6.38], "Si86": [2.15, 9.88, 3.95], "Si87": [10.47, 7.86, 10.28], "Si88": [4.6, 8.18, 8.77], "Si89": [8.03, 3.11, 0.84], "Si90": [3.24, 10.12, 6.94], "Si91": [9.8, 8.94, 7.67], "Si92": [5.43, 1.14, 7.81], "Si93": [4.38, 9.95, 0.17], "Si94": [2.38, 5.04, 5.22], "Si95": [8.05, 10.49, 6.83], "Si96": [1.72, 11.09, 1.07], "Si97": [9.41, 2.57, 2.75], "Si98": [3.81, 7.97, 5.78], "Si99": [6.9, 8.67, 9.28], "Si100": [6.31, 2.99, 2.57], "Si101": [2.34, 6.48, 9.31], "Si102": [8.84, 7.02, 5.48], "Si103": [6.14, 6.57, 6.96], "Si104": [2.43, 7.05, 3.11], "Si105": [5.16, 1.74, 0.12], "Si106": [7.42, 9.69, 3.92], "Si107": [9.22, 5.72, 0.52], "Si108": [6.75, 7.16, 1.07], "Si109": [9.57, 1.02, 10.62], "Sn110": [10.1, 10.91, 3.35]}}, "gap_in_hse06_ev": 4.62, "gap_in_r2scan_ev": 3.67, "levels": [{"charges": "+1/0", "above_valence_edge_in_hse06_ev": 1.03, "below_conduction_edge_in_hse06_ev": 3.59, "above_valence_edge_in_r2scan_ev": 0.42, "notes_on_hse06": ["Here a carrier lies mainly on the film's atoms beyond the defect's first neighbours at charge +1, in a trap that the film has anyway or that the defect made."]}, {"charges": "0/−1", "above_valence_edge_in_hse06_ev": 3.36, "below_conduction_edge_in_hse06_ev": 1.26, "above_valence_edge_in_r2scan_ev": 2.6}, {"charges": "−1/−2", "above_valence_edge_in_hse06_ev": 3.82, "below_conduction_edge_in_hse06_ev": 0.8, "above_valence_edge_in_r2scan_ev": 3.18}], "vertical_levels": [{"from_charge": "0", "to_charge": "−1", "above_valence_edge_in_hse06_ev": 4.76, "below_conduction_edge_in_hse06_ev": -0.14, "notes_on_hse06": ["Here it lies within the conduction band."]}, {"from_charge": "−1", "to_charge": "0", "above_valence_edge_in_hse06_ev": 2.07, "below_conduction_edge_in_hse06_ev": 2.55}, {"from_charge": "−1", "to_charge": "−2", "above_valence_edge_in_hse06_ev": 4.93, "below_conduction_edge_in_hse06_ev": -0.31, "notes_on_hse06": ["Here it lies within the conduction band."]}, {"from_charge": "−2", "to_charge": "−1", "above_valence_edge_in_hse06_ev": 2.75, "below_conduction_edge_in_hse06_ev": 1.87}], "u_by_charge_in_hse06_ev": {"−1": 0.46}, "states_in_hse06": [{"charge": "+1", "unpaired_electrons": 1, "carriers": "some trapped elsewhere in the film", "lowest_of_the_charges_tried_at_fermi_levels": "below 1.03 eV", "formation_energy_in_r2scan_ev": 2.46, "correction_included_in_hse06_ev": 0.4, "bonds_of_the_added_Sn": "O at 1.98, N at 2.00, N at 2.02, N at 2.04 Å", "atoms_with_most_spin": [{"atom": "N32", "spin": 0.81, "from_the_added_atom_angstrom": 3.9, "bonds": "Si at 1.70, Si at 1.71 Å"}], "other_minima": [{"uncorrected_energy_over_this_in_hse06_ev": 0.23, "unpaired_electrons": 1}], "unpaired_electrons_tried_in_either_method": [1], "starts": {"HSE06": 3, "r²SCAN": 12}, "largest_force_ev_per_angstrom": 0.035, "relaxed_positions_of_atoms_that_moved_over_0.15_angstrom": {"N5": [0.84, 10.57, 4.81], "N7": [5.24, 1.93, 3.32], "N8": [0.41, 0.38, 10.23], "N32": [3.29, 10.92, 3.28], "N39": [8.37, 9.99, 2.48], "N42": [8.59, 1.99, 9.5], "N43": [9.29, 1.5, 4.05], "O45": [0.81, 10.49, 1.98], "O61": [2.0, 1.44, 1.48], "Si70": [4.78, 0.31, 2.82], "Si83": [8.46, 9.55, 0.77], "Si96": [1.58, 11.16, 0.73]}}, {"charge": "0", "unpaired_electrons": 0, "lowest_of_the_charges_tried_at_fermi_levels": "above 1.03 eV and below 3.36 eV", "formation_energy_in_r2scan_ev": 2.88, "bonds_of_the_added_Sn": "O at 1.96, N at 2.00, N at 2.04, N at 2.05 Å", "unpaired_electrons_tried_in_either_method": [0], "starts": {"HSE06": 1, "r²SCAN": 16}, "largest_force_ev_per_angstrom": 0.011, "relaxed_positions_of_atoms_that_moved_over_0.15_angstrom": {"N5": [0.92, 10.62, 4.8], "N8": [0.34, 0.63, 9.85], "N39": [8.34, 10.0, 2.51], "N42": [8.44, 2.08, 9.7], "N43": [9.27, 1.5, 4.08], "O45": [0.61, 10.5, 1.87], "Si89": [8.07, 2.98, 0.7], "Si96": [2.05, 10.99, 1.36]}}, {"charge": "−1", "unpaired_electrons": 1, "carriers": "on or beside the defect", "lowest_of_the_charges_tried_at_fermi_levels": "above 3.36 eV and below 3.82 eV", "formation_energy_in_r2scan_ev": 5.49, "correction_included_in_hse06_ev": 0.14, "bonds_of_the_added_Sn": "O at 2.02, N at 2.08, N at 2.15, N at 2.23 Å", "atoms_with_most_spin": [{"atom": "Sn110", "spin": 0.43}, {"atom": "N39", "spin": 0.19, "from_the_added_atom_angstrom": 2.2, "bonds": "Si at 1.72, Si at 1.73, Sn at 2.23 Å"}, {"atom": "N5", "spin": 0.14, "from_the_added_atom_angstrom": 2.2, "bonds": "Si at 1.67, Si at 1.70, Sn at 2.15 Å"}], "unpaired_electrons_tried_in_either_method": [1], "starts": {"HSE06": 1, "r²SCAN": 15}, "largest_force_ev_per_angstrom": 0.011, "relaxed_positions_of_atoms_that_moved_over_0.15_angstrom": {"N5": [1.14, 10.81, 4.87], "N8": [0.35, 0.62, 9.85], "N19": [3.34, 9.46, 5.32], "N39": [8.19, 10.02, 2.43], "N42": [8.46, 2.08, 9.68], "N43": [9.34, 1.42, 4.09], "O45": [0.6, 10.52, 1.94], "O60": [1.67, 8.48, 3.42], "O61": [1.8, 1.52, 1.39], "Si71": [0.64, 0.19, 6.49], "Si83": [8.42, 9.58, 0.78], "Si86": [2.31, 9.92, 4.07], "Si89": [8.1, 2.97, 0.72], "Si96": [2.02, 10.98, 1.4], "Sn110": [10.04, 10.56, 3.54]}}, {"charge": "−2", "unpaired_electrons": 0, "carriers": "on or beside the defect", "lowest_of_the_charges_tried_at_fermi_levels": "above 3.82 eV", "formation_energy_in_r2scan_ev": 8.66, "correction_included_in_hse06_ev": 0.84, "bonds_of_the_added_Sn": "O at 2.11, N at 2.21, N at 2.28, N at 2.45 Å", "other_minima": [{"uncorrected_energy_over_this_in_hse06_ev": -0.02, "unpaired_electrons": 2, "carriers": "some trapped elsewhere in the film"}], "unpaired_electrons_tried_in_either_method": [0, 2], "starts": {"HSE06": 2, "r²SCAN": 23}, "largest_force_ev_per_angstrom": 0.039, "relaxed_positions_of_atoms_that_moved_over_0.15_angstrom": {"N5": [1.29, 10.95, 4.92], "N8": [0.35, 0.61, 9.86], "N9": [1.89, 10.67, 7.67], "N16": [9.45, 1.93, 1.2], "N19": [3.37, 9.45, 5.33], "N27": [7.32, 8.41, 0.01], "N39": [8.04, 10.01, 2.35], "N42": [8.48, 2.07, 9.67], "N43": [9.36, 1.38, 4.13], "O45": [0.6, 10.52, 1.97], "O52": [4.45, 0.07, 7.14], "O60": [1.71, 8.51, 3.44], "O61": [1.81, 1.52, 1.38], "Si71": [0.67, 0.22, 6.5], "Si83": [8.37, 9.58, 0.78], "Si86": [2.34, 9.98, 4.09], "Si89": [8.11, 2.96, 0.74], "Si96": [2.01, 10.97, 1.41], "Sn110": [10.07, 10.36, 3.67]}}]}